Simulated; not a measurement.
{"formula": "SrCr2O4", "space_group": "Pmmn", "property": "a calculation that gave no result", "of": {"calculation": "a search for hops in a learned potential", "settings": {"ion": "Sr", "by": "vacancy"}}, "method": {"name": "a search for hops in a learned potential, for the crystal as relaxed in r²SCAN+U (U = 1 eV on Cr)", "program": "UPET 0.3.1, and the DFT code"}, "notes": ["The remaining notes are on the crystal's structure and ground state.", "In our tests on oxides, the gap in r²SCAN with a U missed measured ones by 0.5 eV on average, and was about as often too wide as too narrow.", "r²SCAN+U can choose the wrong magnetic order, or give one to a crystal that really has none."], "caution": "The crystal's structure or ground state is in some doubt; see the notes after the results.", "structure": {"origin_choice": 2, "cell": {"a": 5.88, "b": 11.648, "c": 5.133}, "sites": [["Sr", "2a", 0.25, 0.25, 0.1387], ["Sr", "2b", 0.25, 0.75, 0.4557], ["Cr", "4c", 0, 0, 0], ["Cr", "4e", 0.25, 0.0068, 0.5036], ["O", "4e", 0.25, 0.0915, 0.8346], ["O", "4e", 0.25, 0.5849, 0.1731], ["O", "8g", 0.003, 0.594, 0.6662]], "relaxed_in": "r²SCAN+U (U = 1 eV on Cr)", "starting_structure": "a measured one from the Crystallography Open Database"}, "ground_state": {"method": "r²SCAN+U", "program": "dft", "energy_above_hull_meV_per_atom": 0, "magnetic_order": "antiferromagnetic"}, "notes_on_the_results": {"notes": ["No barrier is given for Sr by vacancies, since the search in the learned potential failed to reach the saddle of a hop that may decide the barrier. So DFT had no sound path to calculate. The search ran in the learned potential PET-OMat, in a supercell of 56 atoms that repeats every 7.8 Å, with the crystal's lattice held. The vacancy and its saddles were then relaxed again in a cell of 224 atoms (15.5 Å), whose energies are given. The potential has no notion of charge. The vacancy can rest in several forms. The lowest turned up only along one of the paths, and is spread out, with 2 Sr atoms off their sites in place of 3, whose sites span 7.79 Å. Another, which is 0.28 eV lower, is at Sr1. Another, which is 0.23 eV lower, is at Sr2. Another, which is 0.28 eV lower, is split, with one Sr between two empty sites, Sr1 and Sr2, that lie 3.60 Å apart (that Sr has 6 O at 2.40 to 2.76 Å and 6 Cr at 3.24 to 3.53 Å). Those heights are against the first, which is the lowest in the cell of 56 atoms, but not in a larger one. Energies are counted from the vacancy's lowest form. The vacancy's lowest hops are one from Sr1 to the split form on Sr1/Sr2, of 1.18 Å in the ac plane, with its saddle at 0.15 eV (0.40 in the smaller cell); one from the split form on Sr1/Sr2 to Sr2, in which 2 atoms move, but not in step, by 4.24 and 1.18 Å, at 0.19 eV (0.97 in the smaller cell); one from Sr1 to Sr2, of 4.24 Å in the ac plane, at 0.20 eV (0.96 in the smaller cell); another from the split form on Sr1/Sr2 to Sr2, in which 2 atoms move, but not in step, by 4.24 and 1.18 Å, at 0.20 eV (0.96 in the smaller cell); one from the split form on Sr1/Sr2 to the split form on Sr1/Sr2, in which 3 atoms move, but not in step, by 3.60, 3.02 and 1.18 Å, at 1.01 eV (0.62 in the smaller cell). Of 18 candidate hops, 13 were followed to a saddle. As the potential relaxes them, without DFT, the hops that it followed to a saddle cross the crystal along a at 0.19 eV, which fails a check and may be far off. That figure doesn't count as a value. Halfway along, and roughly relaxed by the potential in the smaller cell, one hop whose saddle wasn't reached lies at 0.65 eV. The search broke down there, so that is no result. Every barrier, place, length and energy here, but the perfect crystal's, comes from structures that the learned potential relaxed and DFT didn't. Fixed settings of the search for hops, unless a run says otherwise: BFGS relaxes the defect's forms to 0.015 eV/Å or for 150 steps, whichever comes first. Each hop is first relaxed halfway along, in up to 5 of the roomiest ways past the atoms in between. Only hops that may bear on a barrier, and a few more, get a band, by one of those ways. Another way gets one only if its middle lies below that band's top, so a lower way can be missed. A band starts with 5 to 9 images between its ends, and has springs of 1 eV/Å² and the improved tangent. FIRE moves it to 0.3 eV/Å or for 25 steps, and then, with its top image climbing and looser limits for the others, to 0.04 eV/Å or for 80 steps. A band that passes a resting place is split there. A top image that hasn't settled is then moved on its own, by BFGS. A hop is given up if its ends relax to other places, if over 0.12 eV/Å is left on its top image, or if an atom jumps over 2.2 Å between images. In a larger cell BFGS relaxes each form and saddle to 0.01 eV/Å or for 110 steps, with a saddle kept from moving along its unstable mode, or along its band if none is found. It counts as lost there if its fastest atom's distance to one of its 4 nearest neighbours changes by over 0.3 Å. Any band still running 120 minutes into the search is stopped, and so is any relaxation at 180 minutes. Fixed settings of the denser bands in PET-OMat: up to 12 hops that still have no saddle, and may decide the easiest path or the barrier that was asked for, get such bands from two starts, and keep the lower. Those have 7 to 35 images between their ends, whatever number the run has set, and springs of 5 eV/Å². FIRE moves them whole for up to 250 steps, and only then do their top images climb, by BFGS. They are given up 220 minutes into the search, and in this potential the search's other two limits on time are 180 minutes longer than usual. Within one search, any second potential only recalculates the energies, with no atom moved, and its figures aren't given here.", "The remaining notes are on the crystal's structure and ground state.", "In its magnetic order, a distortion shifts atoms by up to 0.04 Å, which is averaged out in the structure that is given."]}, "run_times": {"this_calculation": ["The learned potential PET-OMat, relaxations and nudged elastic bands for a vacancy's hops, then single points of the smaller cell in MACE-MPA-0 (55 atoms, at least 13 paths, minima and saddles relaxed again with 223 atoms): 30 min on 16 vCPUs (AMD EPYC)."]}}